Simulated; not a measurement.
{"material": "amorphous Hf₀.₈La₀.₂O₁.₉ on GaN", "family": "amorphous insulators on GaN and silicon carbide", "design": {"channel": "GaN", "host": "Hf", "guest": "La", "share": 0.2, "nitrogen": 0}, "what": "one periodic stack of amorphous Hf₀.₈La₀.₂O₁.₉ and GaN(0001), with two interfaces", "formula": "Ga120Hf32La8H18N120O85", "method": "Quenched from the melt with the learned potential PET-MAD, and partly relaxed in r²SCAN with the channel's inner planes held. The barriers use this stack's line-up, HSE06 edges for the channel, and dielectric-dependent PBE0 edges for the vibrating glass. The channel is two mirrored halves, whose backs are capped with hydrogen and face each other across a gap.", "check_against_measurements": {"summary": "Barriers for holes were compared with 18 photoemission values from three groups, mostly of simple oxides on GaN. A change of insulator within one group's values was 0.63 eV off, against 1.03 eV for predicting no change, but among the metal oxides alone it was hardly better than predicting no change. Barriers for electrons failed the same check (1.6 eV off, no better than no change), and oxynitrides, the interface's own dipole and the other properties are unchecked.", "properties": {"barrier for holes": {"bar": "missed, with an error in a change of 0.63 eV, where 0.5 was allowed and predicting no change gives 1.03", "least_change_taken_as_resolved": "0.65 eV"}}, "failed": {"barrier for electrons": "an error in a change of 1.63 eV, against a bar of 0.50 and 1.60 for predicting no change"}}, "known_limit": "Against 12 measured cases on GaN and SiC, ten of this method's conduction edges were within about 0.8 eV, as often high as low. MgO's was about 3 eV too low, and that of an oxide of Al and Ti 1.5 eV too high. So a change in the barrier for electrons between insulators was no better than predicting none.", "caveats": ["By our own rule, a cell is partly crystallised if its cations' strongest Bragg peak is over half a perfect crystal's. Glassy ones have 0.15 to 0.4 of it, and some lie between.", "The hybrid's gaps of these glasses can miss those of real films by about 2 eV either way. Silica's is 9.9 eV against a measured 8.9 (Afanas'ev and Stesmans, 2000), and MgO's barriers on GaN are 2.3 eV for holes and 0.1 for electrons, against a measured 1.2 and 2.8 (Supardan and colleagues, 2019)."], "against_photoemission": "This very pair wasn't compared. In the check's HfO₂ on GaN, the barrier for holes is 0.31 eV above the median of 2 series of measurements (whose values span 1.3 eV). This design may miss by another amount.", "quench_ps": 13.8, "partly_crystallised": false, "strongest_bragg_peak_of_the_cations": 0.242, "barriers_ev": {"electrons": 2.243, "holes": 0.819}, "r2scan_gap_at_one_k_point_ev": 2.193, "largest_force_left_ev_angstrom": 0.105, "structure_from_learned_potential": {"lattice_angstrom": [[9.567, 5.524, 0.0], [-9.567, 5.524, 0.0], [0.0, 0.0, 46.853]], "sites_fractional": [["Ga", 0.9991, 0.5032, 0.5963], ["Ga", 0.1594, 0.8268, 0.6009], ["Ga", 0.9951, 0.9949, 0.5996], ["Ga", 0.175, 0.3294, 0.5979], ["Ga", 0.3268, 0.66, 0.599], ["Ga", 0.3254, 0.1556, 0.599], ["Ga", 0.4984, 0.497, 0.5981], ["Ga", 0.659, 0.8244, 0.6005], ["Ga", 0.499, 0.9942, 0.5999], ["Ga", 0.6637, 0.3302, 0.5907], ["Ga", 0.8282, 0.6648, 0.5992], ["Ga", 0.8506, 0.1774, 0.6023], ["N", 0.1658, 0.6681, 0.5843], ["N", 0.3312, 0.9929, 0.5862], ["N", 0.163, 0.16, 0.5844], ["N", 0.3353, 0.4991, 0.5844], ["N", 0.4955, 0.8276, 0.5853], ["N", 0.4936, 0.3251, 0.5848], ["N", 0.6643, 0.6627, 0.5846], ["N", 0.8273, 0.9991, 0.5876], ["N", 0.672, 0.1654, 0.5873], ["N", 0.8299, 0.4987, 0.5842], ["N", 0.9947, 0.8282, 0.5851], ["N", 0.0093, 0.3387, 0.585], ["Ga", 0.1678, 0.6683, 0.5432], ["Ga", 0.3327, 0.9983, 0.5442], ["Ga", 0.1657, 0.1655, 0.5431], ["Ga", 0.3334, 0.5004, 0.5431], ["Ga", 0.4995, 0.832, 0.5439], ["Ga", 0.497, 0.3323, 0.5424], ["Ga", 0.6667, 0.6668, 0.5434], ["Ga", 0.8323, 0.9996, 0.5448], ["Ga", 0.6677, 0.1638, 0.5434], ["Ga", 0.8347, 0.5022, 0.5421], ["Ga", 0.9999, 0.833, 0.5437], ["Ga", 0.0013, 0.3335, 0.5434], ["N", 0.0, 0.5, 0.5297], ["N", 0.1667, 0.8333, 0.5297], ["N", 0.0, 0.0, 0.5297], ["N", 0.1667, 0.3333, 0.5297], ["N", 0.3333, 0.6667, 0.5297], ["N", 0.3333, 0.1667, 0.5297], ["N", 0.5, 0.5, 0.5297], ["N", 0.6667, 0.8333, 0.5297], ["N", 0.5, 0.0, 0.5297], ["N", 0.6667, 0.3333, 0.5297], ["N", 0.8333, 0.6667, 0.5297], ["N", 0.8333, 0.1667, 0.5297], ["Ga", 0.0, 0.5, 0.488], ["Ga", 0.1667, 0.8333, 0.488], ["Ga", 0.0, 0.0, 0.488], ["Ga", 0.1667, 0.3333, 0.488], ["Ga", 0.3333, 0.6667, 0.488], ["Ga", 0.3333, 0.1667, 0.488], ["Ga", 0.5, 0.5, 0.488], ["Ga", 0.6667, 0.8333, 0.488], ["Ga", 0.5, 0.0, 0.488], ["Ga", 0.6667, 0.3333, 0.488], ["Ga", 0.8333, 0.6667, 0.488], ["Ga", 0.8333, 0.1667, 0.488], ["N", 0.1667, 0.6667, 0.4743], ["N", 0.3333, 1.0, 0.4743], ["N", 0.1667, 0.1667, 0.4743], ["N", 0.3333, 0.5, 0.4743], ["N", 0.5, 0.8333, 0.4743], ["N", 0.5, 0.3333, 0.4743], ["N", 0.6667, 0.6667, 0.4743], ["N", 0.8333, 1.0, 0.4743], ["N", 0.6667, 0.1667, 0.4743], ["N", 0.8333, 0.5, 0.4743], ["N", 0.0, 0.8333, 0.4743], ["N", 1.0, 0.3333, 0.4743], ["Ga", 0.1667, 0.6667, 0.4325], ["Ga", 0.3333, 1.0, 0.4325], ["Ga", 0.1667, 0.1667, 0.4325], ["Ga", 0.3333, 0.5, 0.4325], ["Ga", 0.5, 0.8333, 0.4325], ["Ga", 0.5, 0.3333, 0.4325], ["Ga", 0.6667, 0.6667, 0.4325], ["Ga", 0.8333, 1.0, 0.4325], ["Ga", 0.6667, 0.1667, 0.4325], ["Ga", 0.8333, 0.5, 0.4325], ["Ga", 0.0, 0.8333, 0.4325], ["Ga", 1.0, 0.3333, 0.4325], ["N", 0.0, 0.5, 0.4189], ["N", 0.1667, 0.8333, 0.4189], ["N", 0.0, 0.0, 0.4189], ["N", 0.1667, 0.3333, 0.4189], ["N", 0.3333, 0.6667, 0.4189], ["N", 0.3333, 0.1667, 0.4189], ["N", 0.5, 0.5, 0.4189], ["N", 0.6667, 0.8333, 0.4189], ["N", 0.5, 0.0, 0.4189], ["N", 0.6667, 0.3333, 0.4189], ["N", 0.8333, 0.6667, 0.4189], ["N", 0.8333, 0.1667, 0.4189], ["Ga", 0.0, 0.5, 0.3771], ["Ga", 0.1667, 0.8333, 0.3771], ["Ga", 0.0, 0.0, 0.3771], ["Ga", 0.1667, 0.3333, 0.3771], ["Ga", 0.3333, 0.6667, 0.3771], ["Ga", 0.3333, 0.1667, 0.3771], ["Ga", 0.5, 0.5, 0.3771], ["Ga", 0.6667, 0.8333, 0.3771], ["Ga", 0.5, 0.0, 0.3771], ["Ga", 0.6667, 0.3333, 0.3771], ["Ga", 0.8333, 0.6667, 0.3771], ["Ga", 0.8333, 0.1667, 0.3771], ["N", 0.1667, 0.6667, 0.3635], ["N", 0.3333, 1.0, 0.3635], ["N", 0.1667, 0.1667, 0.3635], ["N", 0.3333, 0.5, 0.3635], ["N", 0.5, 0.8333, 0.3635], ["N", 0.5, 0.3333, 0.3635], ["N", 0.6667, 0.6667, 0.3635], ["N", 0.8333, 1.0, 0.3635], ["N", 0.6667, 0.1667, 0.3635], ["N", 0.8333, 0.5, 0.3635], ["N", 0.0, 0.8333, 0.3635], ["N", 1.0, 0.3333, 0.3635], ["H", 0.3333, 1.0, 0.3417], ["H", 0.1667, 0.1667, 0.3417], ["H", 0.3333, 0.5, 0.3417], ["H", 0.5, 0.8333, 0.3417], ["H", 0.6667, 0.6667, 0.3417], ["H", 0.6667, 0.1667, 0.3417], ["H", 0.8333, 0.5, 0.3417], ["H", 0.0, 0.8333, 0.3417], ["H", 1.0, 0.3333, 0.3417], ["Ga", 0.9915, 0.4916, 0.0004], ["Ga", 0.1701, 0.8334, 0.0008], ["Ga", 0.9991, 0.9955, 0.9991], ["Ga", 0.1669, 0.3315, 0.9996], ["Ga", 0.328, 0.6605, 0.0007], ["Ga", 0.3351, 0.1637, 0.0012], ["Ga", 0.5029, 0.4957, 0.9998], ["Ga", 0.6685, 0.8308, 0.0001], ["Ga", 0.5029, 0.9968, 0.0012], ["Ga", 0.6653, 0.3284, 0.0016], ["Ga", 0.8348, 0.6646, 0.0002], ["Ga", 0.834, 0.1596, 0.0], ["N", 0.1607, 0.6609, 0.0133], ["N", 0.3358, 0.9986, 0.0146], ["N", 0.166, 0.1643, 0.0126], ["N", 0.3343, 0.4954, 0.0132], ["N", 0.4983, 0.8262, 0.0133], ["N", 0.4995, 0.3296, 0.0144], ["N", 0.6675, 0.664, 0.0135], ["N", 0.8347, 0.9958, 0.0139], ["N", 0.6702, 0.1635, 0.0143], ["N", 0.8308, 0.4967, 0.0143], ["N", 0.0024, 0.8333, 0.0138], ["N", 0.0002, 0.3287, 0.0135], ["Ga", 0.1657, 0.666, 0.0554], ["Ga", 0.3337, 0.9999, 0.0559], ["Ga", 0.1662, 0.1662, 0.055], ["Ga", 0.3337, 0.4991, 0.0552], ["Ga", 0.5, 0.8323, 0.0553], ["Ga", 0.5, 0.3331, 0.0558], ["Ga", 0.667, 0.6664, 0.0552], ["Ga", 0.8338, 0.9995, 0.0555], ["Ga", 0.6674, 0.1663, 0.0557], ["Ga", 0.8333, 0.5, 0.0557], ["Ga", 0.0004, 0.8337, 0.0553], ["Ga", 0.0001, 0.3326, 0.0554], ["N", 0.0, 0.5, 0.0691], ["N", 0.1667, 0.8333, 0.0691], ["N", 0.0, 0.0, 0.0691], ["N", 0.1667, 0.3333, 0.0691], ["N", 0.3333, 0.6667, 0.0691], ["N", 0.3333, 0.1667, 0.0691], ["N", 0.5, 0.5, 0.0691], ["N", 0.6667, 0.8333, 0.0691], ["N", 0.5, 0.0, 0.0691], ["N", 0.6667, 0.3333, 0.0691], ["N", 0.8333, 0.6667, 0.0691], ["N", 0.8333, 0.1667, 0.0691], ["Ga", 0.0, 0.5, 0.1109], ["Ga", 0.1667, 0.8333, 0.1109], ["Ga", 0.0, 0.0, 0.1109], ["Ga", 0.1667, 0.3333, 0.1109], ["Ga", 0.3333, 0.6667, 0.1109], ["Ga", 0.3333, 0.1667, 0.1109], ["Ga", 0.5, 0.5, 0.1109], ["Ga", 0.6667, 0.8333, 0.1109], ["Ga", 0.5, 0.0, 0.1109], ["Ga", 0.6667, 0.3333, 0.1109], ["Ga", 0.8333, 0.6667, 0.1109], ["Ga", 0.8333, 0.1667, 0.1109], ["N", 0.1667, 0.6667, 0.1245], ["N", 0.3333, 1.0, 0.1245], ["N", 0.1667, 0.1667, 0.1245], ["N", 0.3333, 0.5, 0.1245], ["N", 0.5, 0.8333, 0.1245], ["N", 0.5, 0.3333, 0.1245], ["N", 0.6667, 0.6667, 0.1245], ["N", 0.8333, 1.0, 0.1245], ["N", 0.6667, 0.1667, 0.1245], ["N", 0.8333, 0.5, 0.1245], ["N", 0.0, 0.8333, 0.1245], ["N", 1.0, 0.3333, 0.1245], ["Ga", 0.1667, 0.6667, 0.1663], ["Ga", 0.3333, 1.0, 0.1663], ["Ga", 0.1667, 0.1667, 0.1663], ["Ga", 0.3333, 0.5, 0.1663], ["Ga", 0.5, 0.8333, 0.1663], ["Ga", 0.5, 0.3333, 0.1663], ["Ga", 0.6667, 0.6667, 0.1663], ["Ga", 0.8333, 1.0, 0.1663], ["Ga", 0.6667, 0.1667, 0.1663], ["Ga", 0.8333, 0.5, 0.1663], ["Ga", 0.0, 0.8333, 0.1663], ["Ga", 1.0, 0.3333, 0.1663], ["N", 0.0, 0.5, 0.18], ["N", 0.1667, 0.8333, 0.18], ["N", 0.0, 0.0, 0.18], ["N", 0.1667, 0.3333, 0.18], ["N", 0.3333, 0.6667, 0.18], ["N", 0.3333, 0.1667, 0.18], ["N", 0.5, 0.5, 0.18], ["N", 0.6667, 0.8333, 0.18], ["N", 0.5, 0.0, 0.18], ["N", 0.6667, 0.3333, 0.18], ["N", 0.8333, 0.6667, 0.18], ["N", 0.8333, 0.1667, 0.18], ["Ga", 0.0, 0.5, 0.2217], ["Ga", 0.1667, 0.8333, 0.2217], ["Ga", 0.0, 0.0, 0.2217], ["Ga", 0.1667, 0.3333, 0.2217], ["Ga", 0.3333, 0.6667, 0.2217], ["Ga", 0.3333, 0.1667, 0.2217], ["Ga", 0.5, 0.5, 0.2217], ["Ga", 0.6667, 0.8333, 0.2217], ["Ga", 0.5, 0.0, 0.2217], ["Ga", 0.6667, 0.3333, 0.2217], ["Ga", 0.8333, 0.6667, 0.2217], ["Ga", 0.8333, 0.1667, 0.2217], ["N", 0.1667, 0.6667, 0.2354], ["N", 0.3333, 1.0, 0.2354], ["N", 0.1667, 0.1667, 0.2354], ["N", 0.3333, 0.5, 0.2354], ["N", 0.5, 0.8333, 0.2354], ["N", 0.5, 0.3333, 0.2354], ["N", 0.6667, 0.6667, 0.2354], ["N", 0.8333, 1.0, 0.2354], ["N", 0.6667, 0.1667, 0.2354], ["N", 0.8333, 0.5, 0.2354], ["N", 0.0, 0.8333, 0.2354], ["N", 1.0, 0.3333, 0.2354], ["H", 0.3333, 1.0, 0.2572], ["H", 0.1667, 0.1667, 0.2572], ["H", 0.3333, 0.5, 0.2572], ["H", 0.5, 0.8333, 0.2572], ["H", 0.6667, 0.6667, 0.2572], ["H", 0.6667, 0.1667, 0.2572], ["H", 0.8333, 0.5, 0.2572], ["H", 0.0, 0.8333, 0.2572], ["H", 1.0, 0.3333, 0.2572], ["O", 0.5266, 0.8347, 0.8021], ["La", 0.1802, 0.3088, 0.7972], ["O", 0.7093, 0.8077, 0.7283], ["O", 0.7625, 0.1125, 0.9073], ["O", 0.5219, 0.185, 0.9154], ["Hf", 0.7895, 0.2782, 0.9363], ["O", 0.0843, 0.5882, 0.8581], ["Hf", 0.3765, 0.0188, 0.9372], ["O", 0.6668, 0.592, 0.7611], ["O", 0.8295, 0.1413, 0.9601], ["Hf", 0.9325, 0.6226, 0.6658], ["O", 0.8997, 0.8752, 0.8541], ["O", 0.2682, 0.5873, 0.9055], ["O", 0.0138, 0.0118, 0.6968], ["Hf", 0.3176, 0.0878, 0.8265], ["Hf", 0.1625, 0.1595, 0.7248], ["Hf", 0.9047, 0.0031, 0.821], ["O", 0.0012, 0.9994, 0.9585], ["O", 0.839, 0.3151, 0.8587], ["Hf", 0.3792, 0.0207, 0.719], ["O", 0.2945, 0.6256, 0.962], ["O", 0.9405, 0.7364, 0.7529], ["O", 0.1311, 0.511, 0.6908], ["La", 0.4979, 0.6664, 0.9319], ["O", 0.5116, 0.1294, 0.8357], ["O", 0.2931, 0.6369, 0.6384], ["Hf", 0.626, 0.7602, 0.7719], ["La", 0.7185, 0.1675, 0.6706], ["Hf", 0.1346, 0.4825, 0.938], ["O", 0.2754, 0.1417, 0.8639], ["Hf", 0.6147, 0.9281, 0.7225], ["O", 0.1214, 0.8128, 0.6396], ["O", 0.2814, 0.1114, 0.6918], ["O", 0.7753, 0.0422, 0.8494], ["Hf", 0.8973, 0.827, 0.7185], ["O", 0.9354, 0.5458, 0.8062], ["O", 0.2296, 0.8357, 0.7482], ["O", 0.7784, 0.1279, 0.7165], ["O", 0.226, 0.3172, 0.6941], ["O", 0.0804, 0.2719, 0.7454], ["O", 0.0518, 0.6601, 0.9121], ["O", 0.6542, 0.9316, 0.6805], ["O", 0.039, 0.7956, 0.691], ["O", 0.9097, 0.2462, 0.6397], ["O", 0.7976, 0.6348, 0.6384], ["O", 0.5181, 0.982, 0.6385], ["La", 0.5646, 0.0134, 0.8701], ["Hf", 0.7376, 0.7198, 0.8775], ["Hf", 0.9182, 0.1974, 0.8753], ["O", 0.1895, 0.8586, 0.9613], ["O", 0.2086, 0.3419, 0.6375], ["O", 0.7207, 0.9767, 0.7638], ["La", 0.4216, 0.3962, 0.8632], ["O", 0.1217, 0.0632, 0.8054], ["Hf", 0.8749, 0.1749, 0.7546], ["O", 0.7763, 0.6478, 0.6931], ["O", 0.554, 0.1773, 0.7028], ["O", 0.3009, 0.1362, 0.6382], ["O", 0.3778, 0.7857, 0.8549], ["O", 0.0011, 0.5272, 0.6356], ["O", 0.6038, 0.7557, 0.6373], ["O", 0.3388, 0.3621, 0.7541], ["Hf", 0.5604, 0.3796, 0.9306], ["Hf", 0.1092, 0.4429, 0.6532], ["O", 0.043, 0.1468, 0.8526], ["O", 0.9746, 0.3663, 0.9084], ["Hf", 0.8985, 0.4943, 0.881], ["O", 0.2795, 0.9185, 0.8017], ["O", 0.2823, 0.4563, 0.8392], ["O", 0.4938, 0.4594, 0.6366], ["O", 0.4542, 0.7421, 0.7475], ["Hf", 0.0155, 0.7935, 0.9367], ["O", 0.2465, 0.6585, 0.8009], ["La", 0.295, 0.5196, 0.7219], ["O", 0.5018, 0.9979, 0.9626], ["La", 0.7333, 0.3046, 0.8057], ["O", 0.6679, 0.4791, 0.8114], ["O", 0.5191, 0.4921, 0.9606], ["O", 0.1806, 0.9995, 0.9161], ["La", 0.684, 0.401, 0.7214], ["O", 0.7853, 0.8094, 0.8005], ["O", 0.2741, 0.0875, 0.7471], ["Hf", 0.1146, 0.704, 0.8224], ["O", 0.3828, 0.8939, 0.907], ["O", 0.7578, 0.4192, 0.9133], ["O", 0.8674, 0.6755, 0.962], ["O", 0.1627, 0.8643, 0.8592], ["O", 0.9967, 0.9903, 0.6379], ["Hf", 0.5065, 0.4143, 0.7804], ["O", 0.4687, 0.6417, 0.6856], ["Hf", 0.4663, 0.8035, 0.6618], ["Hf", 0.2326, 0.7319, 0.8856], ["O", 0.0166, 0.1217, 0.9073], ["O", 0.8334, 0.32, 0.7631], ["O", 0.3528, 0.3181, 0.9136], ["O", 0.5608, 0.6544, 0.854], ["O", 0.5993, 0.5466, 0.9043], ["O", 0.9088, 0.8419, 0.908], ["O", 0.5052, 0.0064, 0.7491], ["O", 0.3352, 0.1659, 0.9609], ["Hf", 0.1867, 0.1777, 0.9354], ["O", 0.4091, 0.8737, 0.6978], ["O", 0.6628, 0.3202, 0.9624], ["O", 0.5817, 0.3009, 0.7659], ["O", 0.6853, 0.8403, 0.9606], ["O", 0.5204, 0.4198, 0.6881], ["O", 0.6758, 0.8399, 0.9037], ["Hf", 0.3482, 0.3028, 0.6644], ["O", 0.3814, 0.2856, 0.8137], ["O", 0.0168, 0.8005, 0.806], ["O", 0.8312, 0.4322, 0.683], ["O", 0.9627, 0.4432, 0.9609], ["O", 0.0076, 0.9928, 0.7497], ["O", 0.9354, 0.1727, 0.7983], ["Hf", 0.1196, 0.9156, 0.77], ["Hf", 0.3799, 0.8417, 0.7746], ["Hf", 0.0814, 0.9891, 0.8764], ["O", 0.469, 0.5793, 0.7938], ["Hf", 0.8233, 0.9796, 0.932], ["O", 0.1601, 0.329, 0.9575], ["Hf", 0.1223, 0.9695, 0.6633], ["Hf", 0.4138, 0.6598, 0.8273], ["O", 0.8105, 0.5935, 0.8658], ["Hf", 0.8298, 0.6465, 0.7917], ["Hf", 0.6152, 0.6099, 0.6661]]}, "structure_after_r2scan": {"lattice_angstrom": [[9.567, 5.524, 0.0], [-9.567, 5.524, 0.0], [0.0, 0.0, 46.853]], "sites_fractional": [["Ga", 0.9992, 0.5047, 0.5968], ["Ga", 0.1598, 0.8298, 0.6009], ["Ga", 0.9953, 0.9973, 0.5991], ["Ga", 0.174, 0.332, 0.5982], ["Ga", 0.3279, 0.6631, 0.5989], ["Ga", 0.3257, 0.1591, 0.599], ["Ga", 0.499, 0.5002, 0.5982], ["Ga", 0.6596, 0.8276, 0.6006], ["Ga", 0.4988, 0.997, 0.5994], ["Ga", 0.6642, 0.3328, 0.5912], ["Ga", 0.8287, 0.6672, 0.5995], ["Ga", 0.8502, 0.1797, 0.6022], ["N", 0.1659, 0.6701, 0.5844], ["N", 0.3309, 0.9959, 0.586], ["N", 0.1633, 0.1631, 0.5843], ["N", 0.3355, 0.5015, 0.5844], ["N", 0.496, 0.8301, 0.5852], ["N", 0.4944, 0.3282, 0.5848], ["N", 0.665, 0.6655, 0.5847], ["N", 0.8274, 0.0014, 0.5873], ["N", 0.672, 0.1679, 0.5868], ["N", 0.8306, 0.501, 0.5844], ["N", 0.995, 0.8302, 0.585], ["N", 0.0093, 0.341, 0.5847], ["Ga", 0.1678, 0.6685, 0.5434], ["Ga", 0.3323, 0.9986, 0.5442], ["Ga", 0.1657, 0.1661, 0.5433], ["Ga", 0.3333, 0.5007, 0.5433], ["Ga", 0.4995, 0.8321, 0.5439], ["Ga", 0.497, 0.3326, 0.5427], ["Ga", 0.6669, 0.6672, 0.5436], ["Ga", 0.8321, 0.9999, 0.5448], ["Ga", 0.6678, 0.1644, 0.5436], ["Ga", 0.8349, 0.5025, 0.5425], ["Ga", 0.9999, 0.8332, 0.5439], ["Ga", 0.0015, 0.334, 0.5435], ["N", 0.0, 0.5, 0.5297], ["N", 0.1667, 0.8333, 0.5297], ["N", 0.0, 0.0, 0.5297], ["N", 0.1667, 0.3333, 0.5297], ["N", 0.3333, 0.6667, 0.5297], ["N", 0.3333, 0.1667, 0.5297], ["N", 0.5, 0.5, 0.5297], ["N", 0.6667, 0.8333, 0.5297], ["N", 0.5, 0.0, 0.5297], ["N", 0.6667, 0.3333, 0.5297], ["N", 0.8333, 0.6667, 0.5297], ["N", 0.8333, 0.1667, 0.5297], ["Ga", 0.0, 0.5, 0.488], ["Ga", 0.1667, 0.8333, 0.488], ["Ga", 0.0, 0.0, 0.488], ["Ga", 0.1667, 0.3333, 0.488], ["Ga", 0.3333, 0.6667, 0.488], ["Ga", 0.3333, 0.1667, 0.488], ["Ga", 0.5, 0.5, 0.488], ["Ga", 0.6667, 0.8333, 0.488], ["Ga", 0.5, 0.0, 0.488], ["Ga", 0.6667, 0.3333, 0.488], ["Ga", 0.8333, 0.6667, 0.488], ["Ga", 0.8333, 0.1667, 0.488], ["N", 0.1667, 0.6667, 0.4743], ["N", 0.3333, 1.0, 0.4743], ["N", 0.1667, 0.1667, 0.4743], ["N", 0.3333, 0.5, 0.4743], ["N", 0.5, 0.8333, 0.4743], ["N", 0.5, 0.3333, 0.4743], ["N", 0.6667, 0.6667, 0.4743], ["N", 0.8333, 1.0, 0.4743], ["N", 0.6667, 0.1667, 0.4743], ["N", 0.8333, 0.5, 0.4743], ["N", 0.0, 0.8333, 0.4743], ["N", 1.0, 0.3333, 0.4743], ["Ga", 0.1667, 0.6667, 0.4325], ["Ga", 0.3333, 1.0, 0.4325], ["Ga", 0.1667, 0.1667, 0.4325], ["Ga", 0.3333, 0.5, 0.4325], ["Ga", 0.5, 0.8333, 0.4325], ["Ga", 0.5, 0.3333, 0.4325], ["Ga", 0.6667, 0.6667, 0.4325], ["Ga", 0.8333, 1.0, 0.4325], ["Ga", 0.6667, 0.1667, 0.4325], ["Ga", 0.8333, 0.5, 0.4325], ["Ga", 0.0, 0.8333, 0.4325], ["Ga", 1.0, 0.3333, 0.4325], ["N", 0.0, 0.5, 0.4189], ["N", 0.1667, 0.8333, 0.4189], ["N", 0.0, 0.0, 0.4189], ["N", 0.1667, 0.3333, 0.4189], ["N", 0.3333, 0.6667, 0.4189], ["N", 0.3333, 0.1667, 0.4189], ["N", 0.5, 0.5, 0.4189], ["N", 0.6667, 0.8333, 0.4189], ["N", 0.5, 0.0, 0.4189], ["N", 0.6667, 0.3333, 0.4189], ["N", 0.8333, 0.6667, 0.4189], ["N", 0.8333, 0.1667, 0.4189], ["Ga", 0.0, 0.5, 0.3771], ["Ga", 0.1667, 0.8333, 0.3771], ["Ga", 0.0, 0.0, 0.3771], ["Ga", 0.1667, 0.3333, 0.3771], ["Ga", 0.3333, 0.6667, 0.3771], ["Ga", 0.3333, 0.1667, 0.3771], ["Ga", 0.5, 0.5, 0.3771], ["Ga", 0.6667, 0.8333, 0.3771], ["Ga", 0.5, 0.0, 0.3771], ["Ga", 0.6667, 0.3333, 0.3771], ["Ga", 0.8333, 0.6667, 0.3771], ["Ga", 0.8333, 0.1667, 0.3771], ["N", 0.1667, 0.6667, 0.3635], ["N", 0.3333, 1.0, 0.3635], ["N", 0.1667, 0.1667, 0.3635], ["N", 0.3333, 0.5, 0.3635], ["N", 0.5, 0.8333, 0.3635], ["N", 0.5, 0.3333, 0.3635], ["N", 0.6667, 0.6667, 0.3635], ["N", 0.8333, 1.0, 0.3635], ["N", 0.6667, 0.1667, 0.3635], ["N", 0.8333, 0.5, 0.3635], ["N", 0.0, 0.8333, 0.3635], ["N", 1.0, 0.3333, 0.3635], ["H", 0.3333, 1.0, 0.3417], ["H", 0.1667, 0.1667, 0.3417], ["H", 0.3333, 0.5, 0.3417], ["H", 0.5, 0.8333, 0.3417], ["H", 0.6667, 0.6667, 0.3417], ["H", 0.6667, 0.1667, 0.3417], ["H", 0.8333, 0.5, 0.3417], ["H", 0.0, 0.8333, 0.3417], ["H", 1.0, 0.3333, 0.3417], ["Ga", 0.9945, 0.4971, 0.0009], ["Ga", 0.1707, 0.8379, 0.0003], ["Ga", 1.0, 0.9995, 0.9988], ["Ga", 0.1677, 0.3344, 0.0005], ["Ga", 0.33, 0.6647, 0.0009], ["Ga", 0.3351, 0.1674, 0.0012], ["Ga", 0.5047, 0.4996, 0.9998], ["Ga", 0.6713, 0.836, 0.9999], ["Ga", 0.5035, 0.0012, 0.0007], ["Ga", 0.6659, 0.3319, 0.0009], ["Ga", 0.8361, 0.6683, 0.9996], ["Ga", 0.8352, 0.1644, 0.0], ["N", 0.163, 0.6661, 0.0134], ["N", 0.3366, 0.0022, 0.0146], ["N", 0.1664, 0.1671, 0.013], ["N", 0.3359, 0.499, 0.0134], ["N", 0.5003, 0.8309, 0.0132], ["N", 0.5008, 0.333, 0.0143], ["N", 0.6695, 0.6683, 0.0134], ["N", 0.8365, 0.0007, 0.014], ["N", 0.671, 0.1675, 0.0141], ["N", 0.8318, 0.5002, 0.014], ["N", 0.003, 0.8366, 0.0137], ["N", 0.0013, 0.333, 0.0138], ["Ga", 0.1659, 0.6669, 0.0553], ["Ga", 0.3338, 0.0003, 0.0557], ["Ga", 0.1661, 0.1663, 0.0551], ["Ga", 0.334, 0.4996, 0.0552], ["Ga", 0.5004, 0.8331, 0.0551], ["Ga", 0.5002, 0.3335, 0.0556], ["Ga", 0.6673, 0.6671, 0.055], ["Ga", 0.8341, 0.0002, 0.0554], ["Ga", 0.6674, 0.1669, 0.0555], ["Ga", 0.8331, 0.5004, 0.0555], ["Ga", 0.0003, 0.8341, 0.0551], ["Ga", 1.0, 0.333, 0.0554], ["N", 0.0, 0.5, 0.0691], ["N", 0.1667, 0.8333, 0.0691], ["N", 0.0, 0.0, 0.0691], ["N", 0.1667, 0.3333, 0.0691], ["N", 0.3333, 0.6667, 0.0691], ["N", 0.3333, 0.1667, 0.0691], ["N", 0.5, 0.5, 0.0691], ["N", 0.6667, 0.8333, 0.0691], ["N", 0.5, 0.0, 0.0691], ["N", 0.6667, 0.3333, 0.0691], ["N", 0.8333, 0.6667, 0.0691], ["N", 0.8333, 0.1667, 0.0691], ["Ga", 0.0, 0.5, 0.1109], ["Ga", 0.1667, 0.8333, 0.1109], ["Ga", 0.0, 0.0, 0.1109], ["Ga", 0.1667, 0.3333, 0.1109], ["Ga", 0.3333, 0.6667, 0.1109], ["Ga", 0.3333, 0.1667, 0.1109], ["Ga", 0.5, 0.5, 0.1109], ["Ga", 0.6667, 0.8333, 0.1109], ["Ga", 0.5, 0.0, 0.1109], ["Ga", 0.6667, 0.3333, 0.1109], ["Ga", 0.8333, 0.6667, 0.1109], ["Ga", 0.8333, 0.1667, 0.1109], ["N", 0.1667, 0.6667, 0.1245], ["N", 0.3333, 1.0, 0.1245], ["N", 0.1667, 0.1667, 0.1245], ["N", 0.3333, 0.5, 0.1245], ["N", 0.5, 0.8333, 0.1245], ["N", 0.5, 0.3333, 0.1245], ["N", 0.6667, 0.6667, 0.1245], ["N", 0.8333, 1.0, 0.1245], ["N", 0.6667, 0.1667, 0.1245], ["N", 0.8333, 0.5, 0.1245], ["N", 0.0, 0.8333, 0.1245], ["N", 1.0, 0.3333, 0.1245], ["Ga", 0.1667, 0.6667, 0.1663], ["Ga", 0.3333, 1.0, 0.1663], ["Ga", 0.1667, 0.1667, 0.1663], ["Ga", 0.3333, 0.5, 0.1663], ["Ga", 0.5, 0.8333, 0.1663], ["Ga", 0.5, 0.3333, 0.1663], ["Ga", 0.6667, 0.6667, 0.1663], ["Ga", 0.8333, 1.0, 0.1663], ["Ga", 0.6667, 0.1667, 0.1663], ["Ga", 0.8333, 0.5, 0.1663], ["Ga", 0.0, 0.8333, 0.1663], ["Ga", 1.0, 0.3333, 0.1663], ["N", 0.0, 0.5, 0.18], ["N", 0.1667, 0.8333, 0.18], ["N", 0.0, 0.0, 0.18], ["N", 0.1667, 0.3333, 0.18], ["N", 0.3333, 0.6667, 0.18], ["N", 0.3333, 0.1667, 0.18], ["N", 0.5, 0.5, 0.18], ["N", 0.6667, 0.8333, 0.18], ["N", 0.5, 0.0, 0.18], ["N", 0.6667, 0.3333, 0.18], ["N", 0.8333, 0.6667, 0.18], ["N", 0.8333, 0.1667, 0.18], ["Ga", 0.0, 0.5, 0.2217], ["Ga", 0.1667, 0.8333, 0.2217], ["Ga", 0.0, 0.0, 0.2217], ["Ga", 0.1667, 0.3333, 0.2217], ["Ga", 0.3333, 0.6667, 0.2217], ["Ga", 0.3333, 0.1667, 0.2217], ["Ga", 0.5, 0.5, 0.2217], ["Ga", 0.6667, 0.8333, 0.2217], ["Ga", 0.5, 0.0, 0.2217], ["Ga", 0.6667, 0.3333, 0.2217], ["Ga", 0.8333, 0.6667, 0.2217], ["Ga", 0.8333, 0.1667, 0.2217], ["N", 0.1667, 0.6667, 0.2354], ["N", 0.3333, 1.0, 0.2354], ["N", 0.1667, 0.1667, 0.2354], ["N", 0.3333, 0.5, 0.2354], ["N", 0.5, 0.8333, 0.2354], ["N", 0.5, 0.3333, 0.2354], ["N", 0.6667, 0.6667, 0.2354], ["N", 0.8333, 1.0, 0.2354], ["N", 0.6667, 0.1667, 0.2354], ["N", 0.8333, 0.5, 0.2354], ["N", 0.0, 0.8333, 0.2354], ["N", 1.0, 0.3333, 0.2354], ["H", 0.3333, 1.0, 0.2572], ["H", 0.1667, 0.1667, 0.2572], ["H", 0.3333, 0.5, 0.2572], ["H", 0.5, 0.8333, 0.2572], ["H", 0.6667, 0.6667, 0.2572], ["H", 0.6667, 0.1667, 0.2572], ["H", 0.8333, 0.5, 0.2572], ["H", 0.0, 0.8333, 0.2572], ["H", 1.0, 0.3333, 0.2572], ["O", 0.5305, 0.8618, 0.8015], ["La", 0.1803, 0.3333, 0.7974], ["O", 0.7105, 0.8254, 0.7279], ["O", 0.7648, 0.1337, 0.9077], ["O", 0.5079, 0.1948, 0.9142], ["Hf", 0.8018, 0.2978, 0.9365], ["O", 0.0889, 0.6195, 0.8581], ["Hf", 0.3729, 0.0285, 0.9373], ["O", 0.6689, 0.6116, 0.7614], ["O", 0.8342, 0.1553, 0.9602], ["Hf", 0.9368, 0.6324, 0.6663], ["O", 0.8966, 0.9, 0.8541], ["O", 0.2756, 0.5922, 0.906], ["O", 0.0114, 0.0245, 0.6955], ["Hf", 0.3104, 0.105, 0.8277], ["Hf", 0.1552, 0.1736, 0.7234], ["Hf", 0.9036, 0.0272, 0.8202], ["O", 0.0022, 0.0063, 0.9584], ["O", 0.848, 0.3438, 0.8581], ["Hf", 0.3774, 0.0374, 0.7185], ["O", 0.2987, 0.6333, 0.9622], ["O", 0.9427, 0.756, 0.7525], ["O", 0.1349, 0.537, 0.6905], ["La", 0.5056, 0.677, 0.9325], ["O", 0.5071, 0.1536, 0.837], ["O", 0.2958, 0.6439, 0.6382], ["Hf", 0.6294, 0.7823, 0.7713], ["La", 0.7158, 0.1815, 0.6696], ["Hf", 0.1416, 0.4857, 0.9389], ["O", 0.271, 0.1721, 0.8646], ["Hf", 0.6167, 0.9484, 0.7221], ["O", 0.1236, 0.822, 0.6395], ["O", 0.2784, 0.1271, 0.691], ["O", 0.7725, 0.0665, 0.8493], ["Hf", 0.8962, 0.8412, 0.7181], ["O", 0.9396, 0.5707, 0.8063], ["O", 0.2325, 0.8597, 0.7474], ["O", 0.7789, 0.1488, 0.7157], ["O", 0.2245, 0.3363, 0.6931], ["O", 0.078, 0.2903, 0.7439], ["O", 0.0563, 0.684, 0.9108], ["O", 0.6551, 0.9459, 0.6802], ["O", 0.0406, 0.8095, 0.6909], ["O", 0.9054, 0.254, 0.6388], ["O", 0.7999, 0.64, 0.6385], ["O", 0.5161, 0.9895, 0.6378], ["La", 0.5611, 0.0395, 0.8709], ["Hf", 0.7385, 0.7422, 0.877], ["Hf", 0.9171, 0.2187, 0.8748], ["O", 0.1881, 0.8696, 0.9612], ["O", 0.207, 0.3485, 0.6373], ["O", 0.7235, 0.9982, 0.7629], ["La", 0.417, 0.4187, 0.863], ["O", 0.1166, 0.086, 0.8052], ["Hf", 0.8745, 0.1984, 0.754], ["O", 0.7788, 0.66, 0.6932], ["O", 0.5517, 0.1938, 0.7019], ["O", 0.3021, 0.1458, 0.6379], ["O", 0.3791, 0.8084, 0.8553], ["O", 0.004, 0.5347, 0.6358], ["O", 0.6053, 0.7651, 0.6375], ["O", 0.3378, 0.3905, 0.756], ["Hf", 0.5629, 0.3915, 0.9297], ["Hf", 0.1161, 0.4568, 0.6541], ["O", 0.041, 0.1704, 0.8521], ["O", 0.9827, 0.3876, 0.9085], ["Hf", 0.9034, 0.52, 0.8812], ["O", 0.2833, 0.9471, 0.8002], ["O", 0.2825, 0.486, 0.8391], ["O", 0.4958, 0.4675, 0.6366], ["O", 0.4564, 0.7641, 0.7474], ["Hf", 0.015, 0.8113, 0.9363], ["O", 0.2516, 0.6869, 0.8008], ["La", 0.2965, 0.5385, 0.7225], ["O", 0.501, 0.0099, 0.9624], ["La", 0.7373, 0.3294, 0.8063], ["O", 0.6706, 0.502, 0.812], ["O", 0.5246, 0.5016, 0.9608], ["O", 0.1803, 0.0135, 0.9156], ["La", 0.6886, 0.4126, 0.7227], ["O", 0.7879, 0.833, 0.8001], ["O", 0.2726, 0.1102, 0.7458], ["Hf", 0.1198, 0.7333, 0.822], ["O", 0.3785, 0.9036, 0.9074], ["O", 0.7564, 0.4263, 0.9123], ["O", 0.8691, 0.6847, 0.9614], ["O", 0.169, 0.9092, 0.8543], ["O", 0.9937, 0.9948, 0.6373], ["Hf", 0.5073, 0.4361, 0.7816], ["O", 0.4707, 0.655, 0.6857], ["Hf", 0.4681, 0.8156, 0.6622], ["Hf", 0.2408, 0.7326, 0.887], ["O", 0.0183, 0.1408, 0.9077], ["O", 0.8311, 0.344, 0.7616], ["O", 0.3529, 0.339, 0.9147], ["O", 0.563, 0.6785, 0.854], ["O", 0.6028, 0.5624, 0.9039], ["O", 0.9058, 0.8611, 0.9083], ["O", 0.5074, 0.0285, 0.7481], ["O", 0.3325, 0.1745, 0.9613], ["Hf", 0.1895, 0.1893, 0.9348], ["O", 0.4106, 0.8914, 0.6971], ["O", 0.6659, 0.3295, 0.9617], ["O", 0.5773, 0.3182, 0.7671], ["O", 0.6901, 0.8527, 0.9606], ["O", 0.5193, 0.4321, 0.6885], ["O", 0.6735, 0.8572, 0.904], ["Hf", 0.3481, 0.3137, 0.6646], ["O", 0.3781, 0.3078, 0.8146], ["O", 0.0191, 0.8246, 0.8051], ["O", 0.8316, 0.4419, 0.6829], ["O", 0.9734, 0.4585, 0.9612], ["O", 0.0055, 0.0107, 0.7486], ["O", 0.9313, 0.1975, 0.7979], ["Hf", 0.1211, 0.9382, 0.7691], ["Hf", 0.3835, 0.867, 0.7743], ["Hf", 0.0815, 0.0125, 0.8755], ["O", 0.4755, 0.6056, 0.7942], ["Hf", 0.8251, 0.9943, 0.9314], ["O", 0.1604, 0.3336, 0.959], ["Hf", 0.1218, 0.9797, 0.6627], ["Hf", 0.4193, 0.6872, 0.8267], ["O", 0.8181, 0.6204, 0.8662], ["Hf", 0.8327, 0.6698, 0.7915], ["Hf", 0.6162, 0.6188, 0.6665]]}, "definitions": "The barrier for holes is the channel's valence edge less the insulator's, and that for electrons is the insulator's conduction edge less the channel's. By our own rule, the glass's valence edge passes over one filled level for every 20 anions, which in oxides usually puts it 0.2 to 0.7 eV under the highest, and with nitrogen can put it further. Its conduction edge passes over up to as many empty levels that are spread over fewer than ten atoms.", "run_times": ["r²SCAN and HSE06 on the channel's crystal (4 atoms): 11 s on 16 vCPUs (Intel Xeon).", "melt, quench and vibrations of the glass with PET-MAD, 6 runs (87 atoms): 775 to 842 s each on 4 vCPUs (Intel Xeon).", "r²SCAN relaxation of the glass in the DFT code, 6 runs (87 atoms): 113 to 552 s each on 16 vCPUs (AMD EPYC, Intel Xeon).", "levels of the glass in the DFT code, once with HSE06 and twice with dielectric-dependent PBE0, 6 runs (87 atoms): 281 to 565 s each on 16 vCPUs (AMD EPYC).", "melt and quench of the insulator on the channel with PET-MAD, 10 runs (293 atoms): 813 to 1,729 s each on 16 vCPUs (AMD EPYC, Intel Xeon).", "r²SCAN relaxation of the stack in the DFT code, 10 runs (383 atoms): 530 to 1,262 s each on 16 vCPUs (AMD EPYC, Intel Xeon)."]}